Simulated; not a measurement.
{"formula": "TlBaFe2Br8", "space_group": "P1", "property": "relaxed structure and formation energy", "method": {"name": "r²SCAN+U+rVV10 (U = 2.5 eV on Fe)", "program": "our DFT code", "known_error": "On oxides and halides with a U in our tests, it missed measured formation enthalpies by 0.03 eV per atom and volumes by 2% on average. Its competing phases and elements may have used any of our builds. Put on one zero, their energies agreed within 0.13 meV per atom in nine of ten, but about one magnetic run in fifty ended in another state."}, "notes": ["The values with spin–orbit coupling rest on a further run, with no atom moved and the spins started along c. All the others leave it out. In our tests on six compounds, our DFT code and VASP differed by 0.01 eV per atom on average in the coupling's effect on the formation energy.", "The hull is built from a list of measured and predicted phases of these elements, in the same method. Most of those were relaxed by a learned potential and then loosely by DFT, which in a few left the potential's cell as it was.", "The energies of the metals with a U, and of O₂, F₂ and Cl₂, each have a shift that is fitted to measured formation enthalpies.", "A label such as Fe1 counts that element's sites, in the structure's order.", "Our list of phases has no other structure of this formula, so none was compared.", "Its gap is called direct or indirect in the zone of the magnetic cell, which is twice as large as the crystal's primitive cell and folds its bands.", "In our tests on five chlorides and bromides, the gap in r²SCAN with a U was up to 1.5 eV too narrow.", "r²SCAN+U+rVV10 can choose the wrong magnetic order, or give one to a crystal that really has none.", "With a U, an order of the d orbitals can distort a crystal far more than it really does."], "caution": "Some of these results are doubtful; see the notes after them.", "structure": {"cell": {"a": 6.308, "b": 6.524, "c": 11.124, "alpha": 88.32, "beta": 88.98, "gamma": 65.44}, "sites": [["Tl", "1a", 0, 0, 0], ["Ba", "1a", 0.0183, 0.9817, 0.5325], ["Fe", "1a", 0.3099, 0.4676, 0.2713], ["Fe", "1a", 0.5535, 0.6954, 0.779], ["Br", "1a", 0.067, 0.47, 0.439], ["Br", "1a", 0.1258, 0.4583, 0.0946], ["Br", "1a", 0.1749, 0.6632, 0.7687], ["Br", "1a", 0.3457, 0.8131, 0.282], ["Br", "1a", 0.5348, 0.9398, 0.5985], ["Br", "1a", 0.5468, 0.8936, 0.9592], ["Br", "1a", 0.6862, 0.1693, 0.2823], ["Br", "1a", 0.8466, 0.3097, 0.7559]], "relaxed_in": "r²SCAN+U+rVV10 (U = 2.5 eV on Fe)", "before_relaxation": {"source": "a calculated one from the Alexandria database", "space_group": "C2/m", "cell": {"a": 11.553, "b": 8.018, "c": 10.504, "beta": 92.11}, "sites": [["Tl", "2a", 0, 0, 0], ["Ba", "2c", 0, 0, 0.5], ["Fe", "4i", 0.3854, 0, 0.7403], ["Br", "4i", 0.2825, 0, 0.9285], ["Br", "4i", 0.283, 0, 0.5372], ["Br", "8j", 0.0111, 0.2568, 0.7433]]}}, "values": {"formation_energy_eV_per_atom": -1.179, "energy_above_hull_meV_per_atom": 59, "band_gap_eV": 1.0, "gap_is_direct": true, "least_direct_gap_eV": 1.0, "density_g_per_cm3": 4.36, "volume_Å3_per_atom": 34.68, "magnetic_order": "antiferromagnetic", "kind_of_order_is_decided_in_this_method": true, "net_moment_μB_per_formula_unit": 0.0, "formation_energy_with_spin_orbit_eV_per_atom": -1.162, "band_gap_with_spin_orbit_eV": 1.0, "dimensions_of_bonding": 3, "is_polar": true, "nearest_neighbours_Å": {"Fe–Br": 2.32, "Ba–Br": 3.2, "Tl–Br": 3.25}, "neighbours": {"Tl": "8 Br at 3.25 to 3.73 Å", "Ba": "8 Br at 3.20 to 3.45 Å", "Fe1": "4 Br (1 at 2.32, 2 at 2.36 and 1 at 2.39 Å) [FeBr₄ tetrahedron, angles 104 to 113°]", "Fe2": "4 Br at 2.41 to 2.50 Å [FeBr₄ tetrahedron, angles 102 to 120°]", "Br1 and Br5": "1 Fe at 2.39 to 2.50 Å and 2 Ba at 3.24 to 3.45 Å", "Br2 and Br6": "1 Fe at 2.32 to 2.41 Å and 2 Tl at 3.25 to 3.59 Å", "Br3, Br7 and Br8": "1 Fe at 2.36 to 2.49 Å, 1 Ba at 3.20 to 3.39 Å and 1 Tl at 3.25 to 3.63 Å", "Br4": "1 Fe at 2.36 Å, 1 Ba at 3.37 Å and 1 Tl at 3.73 Å"}, "lowest_mixture_of_other_formulas": [{"formula": "FeBr2", "space_group": "P-3m1", "share_of_atoms": 0.375, "formation_energy_eV_per_atom": -0.838, "structure_is_from": "the Materials Project"}, {"formula": "BaBr2", "space_group": "Pnma", "share_of_atoms": 0.25, "formation_energy_eV_per_atom": -2.556, "structure_is_from": "the Materials Project"}, {"formula": "TlFeBr3", "space_group": "Pnma", "share_of_atoms": 0.208, "formation_energy_eV_per_atom": -0.907, "structure_is_from": "the Materials Project"}, {"formula": "TlBr3", "space_group": "C2/m", "share_of_atoms": 0.167, "formation_energy_eV_per_atom": -0.577, "structure_is_by_analogy": true}], "energy_above_that_mixture_meV_per_atom": 59}, "notes_on_the_results": {"notes": ["DFT reaches this structure both by itself and after a learned potential has taken the relaxation's first steps. No distortion of lower symmetry was looked for, except any that an order of spins or orbitals brings, so the crystal may be unstable against one.", "The crystal's relaxation began in space group C2/m with 12 atoms in the primitive cell, and didn't keep that symmetry.", "Through its 8 Br, Tl shares edges with 2 Ba and 2 Fe, and corners with 4 Tl and 4 Fe. Through its 8 Br, Ba shares edges with 2 Tl and 2 Fe, and corners with 4 Ba and 4 Fe. Through its 4 Br, each Fe shares edges with 1 Tl and 1 Ba, and corners with 2 Tl and 2 Ba.", "The formation energy is relative to hcp Tl, bcc Ba, Fe's fitted energy and solid Br₂.", "Occupations of the d shells' natural orbitals, out of 1 for each spin, with U = 2.5 eV on Fe: Fe1, majority 1.00 × 5 and minority 0.27 × 2, 0.26, 0.13, 0.11; Fe2, majority 1.00 × 5 and minority 0.99, 0.11, 0.09, 0.07, 0.05.", "The electrons with a U may settle in several states, and this is the lowest that a search found in this cell. The orbitals with a U have less symmetry than the starting structure, and the atoms were free to follow."]}, "run_times": {"relaxation_and_ground_state": ["The learned potential PET-OMat, first guess at the structure, which DFT may not use (12 atoms): 10 s on 4 vCPUs (Intel Xeon).", "Our DFT code, r²SCAN+U+rVV10 single point, 8 runs (12 atoms): from 30 s (30 k-points, spin-polarised) to 50 s (48 k-points, light settings) on 4 vCPUs (Intel Xeon), summing to 5.2 min.", "Our DFT code, r²SCAN+U+rVV10 single point, 55 runs: from 4 s (12 atoms, 75 k-points, light settings) to 71 s (24 atoms, 64 k-points, spin-polarised, light settings) on 16 vCPUs, summing to 23 min.", "Our DFT code, r²SCAN+U+rVV10 search for the lowest filling of the orbitals, 4 runs (spin-polarised, light settings): from 2.6 min (24 atoms, 4 k-points) to 11 min (12 atoms, 9 k-points) on 4 vCPUs (Intel Xeon), summing to 25 min.", "Our DFT code, r²SCAN+U+rVV10 relaxation, 17 runs (spin-polarised): from 11 s (24 atoms, 24 k-points, 2 steps) to 21 min (24 atoms, 64 k-points, 19 steps) on 16 vCPUs, summing to 39 min.", "Our DFT code, r²SCAN+U+rVV10 single point (12 atoms, 75 k-points, spin-polarised, light settings): 80 s on 16 vCPUs (Intel Xeon).", "Our DFT code, r²SCAN+U+rVV10 relaxation (12 atoms, 240 k-points, spin-polarised, 2 steps): 11 min on 16 vCPUs (Intel Xeon).", "Our DFT code, r²SCAN+U+rVV10 relaxation, 2 runs (12 atoms, 96 k-points, spin-polarised): 2.9 min (2 steps) and 15 min (9 steps) on 32 vCPUs (Intel Xeon).", "Our DFT code, r²SCAN+U+rVV10 single point with band energies, 3 runs (24 atoms, spin-polarised): from 29 s (8 k-points, bands at 12 k-points) to 2.4 min (64 k-points, bands at 51 k-points) on 16 vCPUs, summing to 4.6 min.", "Our DFT code, r²SCAN+U+rVV10+SOC single point with band energies (24 atoms, 8 k-points, bands at 12 k-points): 46 s on 16 vCPUs (AMD EPYC).", "Together these used 33 vCPU-hours."]}}